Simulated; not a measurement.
{"formula": "Ba2TaN3", "space_group": "C2/c", "property": "Seebeck coefficient against doping and temperature", "of": {"carriers": "electrons"}, "method": {"name": "Boltzmann equation at a constant relaxation time, on r²SCAN's bands with spin–orbit coupling", "program": "The DFT code and BoltzTraP2 26.3.1", "known_error": "In our only tests with gaps over 1 eV in r²SCAN, on three oxides and TiCoSb, whose gaps reach 2.2 eV, it fell short of all 14 measured coefficients, typically by a third. Our checks add no k-points between the lines that a note describes, so a value can occasionally be off by several times what they show, above all where many bands cross near an edge, as in a supercell."}, "notes": ["Each mass is that of one parabolic band with as many electrons and the same conductivity or Seebeck coefficient.", "The values without an axis are for grains of all orientations side by side. In so low a symmetry the axes are the conductivity's principal ones, which are found anew at each doping and temperature.", "While one sign of carrier conducts, the coefficient depends on how the relaxation time changes with energy, and not on its length. The second set of values has scattering in proportion to the density of states, which in doped crystals missed measurements by more, nearly always falling short, and sometimes had the wrong sign.", "Doping only moves the Fermi level in the static crystal's bands, which is crude at 10²¹ per cm³. Phonon drag and polarons are left out, and whether the crystal can be so doped or so heated isn't calculated.", "The remaining notes are on the crystal's structure and ground state.", "One of its competing phases is an azide, and r²SCAN makes azides too stable beside N₂. So an azide can seem stable though the real one would release energy by giving off N₂.", "The gap in r²SCAN is typically 20 to 30% too narrow, by our tests."], "caution": "Some of these results are doubtful; see the notes after them.", "values": {"net_doping_per_cm3": [1e+18, 1e+19, 1e+20, 1e+21], "seebeck_coefficient_microvolt_per_K": {"300 K": [-521, -324, -141, -41], "600 K": [-606, -408, -216, -81], "900 K": [-664, -466, -272, -118]}, "seebeck_coefficient_with_scattering_by_density_of_states_microvolt_per_K": {"300 K": [-477, -282, -107, -8], "600 K": [-558, -360, -168, -23], "900 K": [-605, -407, -212, -48]}, "seebeck_coefficient_by_axis_microvolt_per_K": {"best conducting": {"300 K": [-526, -329, -145, -44], "600 K": [-614, -416, -224, -88], "900 K": [-675, -477, -283, -126]}, "second": {"300 K": [-524, -328, -140, -53], "600 K": [-591, -393, -197, -95], "900 K": [-633, -434, -238, -133]}, "third": {"300 K": [-510, -314, -136, -13], "600 K": [-609, -411, -223, -40], "900 K": [-677, -479, -287, null]}}, "conductivity_over_relaxation_time_1e18_per_ohm_m_s": {"300 K": [0.031, 0.3, 2.9, 18], "600 K": [0.026, 0.26, 2.5, 18], "900 K": [0.022, 0.22, 2.1, 17]}, "conductivity_over_relaxation_time_by_axis_1e18_per_ohm_m_s": {"best conducting": {"300 K": [0.04, 0.4, 3.8, 28], "600 K": [0.036, 0.35, 3.4, 28], "900 K": [0.032, 0.32, 3.1, 26]}, "second": {"300 K": [0.028, 0.28, 2.7, 15], "600 K": [0.023, 0.23, 2.2, 15], "900 K": [0.018, 0.18, 1.7, 15]}, "third": {"300 K": [0.024, 0.23, 2.0, 9.9], "600 K": [0.019, 0.19, 1.8, 10], "900 K": [0.017, 0.17, 1.7, 9.5]}}, "fermi_level_above_the_conduction_band_bottom_eV": {"300 K": [-0.1, -0.03, 0.05, 0.25], "600 K": [-0.25, -0.12, 0.01, 0.23], "900 K": [-0.42, -0.24, -0.05, 0.21]}, "conductivity_mass_in_electron_masses": {"300 K": [0.92, 0.93, 0.99, 1.6], "600 K": [1.1, 1.1, 1.1, 1.6], "900 K": [1.3, 1.3, 1.3, 1.7]}, "seebeck_mass_in_electron_masses": {"300 K": [1.2, 1.2, 1.2, 1.4], "600 K": [1.2, 1.2, 1.2, 1.4], "900 K": [1.2, 1.3, 1.3, 1.5]}, "highest_power_factor_over_relaxation_time_1e10_W_per_m_K2_s": {"300 K": 5.7, "600 K": 13, "900 K": 23}, "doping_at_that_power_factor_per_cm3": {"300 K": 8e+19, "600 K": 2e+20, "900 K": 1e+21}, "seebeck_coefficient_at_that_power_factor_microvolt_per_K": {"300 K": -158, "600 K": -158, "900 K": -118}, "gap_of_these_bands_eV": 2.37}, "structure": {"cell": {"a": 6.171, "b": 11.853, "c": 13.303, "beta": 91.19}, "sites": [["Ba", "8f", 0.2435, 0.1141, 0.4238], ["Ba", "8f", 0.2495, 0.1977, 0.859], ["Ta", "8f", 0.2403, 0.4972, 0.3336], ["N", "4e", 0, 0.0072, 0.25], ["N", "4e", 0, 0.5599, 0.25], ["N", "8f", 0.1911, 0.3428, 0.3713], ["N", "8f", 0.2255, 0.0903, 0.0503]], "relaxed_in": "r²SCAN", "starting_structure": "a calculated one from the Materials Project"}, "ground_state": {"method": "r²SCAN", "program": "dft", "energy_above_hull_meV_per_atom": 0, "magnetic_order": "none"}, "notes_on_the_results": {"notes": ["The bands have a gap of 2.37 eV, against a gap of 2.38 eV without spin–orbit coupling.", "The sums count the calculated bands' states within 1.2 eV of the band edges, with BoltzTraP2's limit on the Fermi function's argument (fd._FD_XMAX) set to 60. For the second set, our script finds the mean squared velocity at each energy in bins of 0.005 meV, on up to eight randomly shifted k-meshes.", "BoltzTraP2 interpolated the bands from 293 k-points that symmetry leaves distinct, and misses further points near the edges by about 2 meV. The crystal's lattice planes lie up to 13.3 Å apart, so each k-point near a band edge was put on a line of 12 across the zone, at right angles to those planes. As a check, the sums were repeated with lines of half as many, and with a Fourier series that is smoother from one line to the next, each time with other random shifts. That changes the given tables of Seebeck coefficients and conductivities by 4% or less, with a coefficient's size taken as at least 86 μV/K and at most 500. Any that it changes by over 5%, or doesn't give, is null, as is an axis's coefficient wherever its conductivity is. So is any mass or power factor that rests on one, or itself changes by over 10%, or whose best doping isn't settled.", "The highest power factor is sought among the dopings of 10¹⁷ to 10²¹ per cm³ that give the coefficient the carriers' own sign, and leave the Fermi level within 0.5 eV of the gap. At 900 K it is still rising at one of those limits."]}, "run_times": {"this_property": ["r²SCAN+SOC single point with band energies, 3 runs (24 atoms, 24 k-points): from 25 s (bands at 16 k-points) to 64 s (bands at 63 k-points) on 16 vCPUs (AMD EPYC), summing to 2.2 min.", "r²SCAN+SOC single point with band energies, 2 runs (24 atoms, 24 k-points, bands at 107 k-points): 3.9 to 11 min each on 16 vCPUs (Intel Xeon).", "BoltzTraP2, band interpolation and Boltzmann transport, 3 runs (24 atoms, 24 bands): from 16 s (293 irreducible k-points) to 21 s (191 irreducible k-points) on 4 vCPUs (AMD EPYC), summing to 56 s.", "Together these used 4.6 vCPU-hours."]}}